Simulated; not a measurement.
{"formula": "PdVTe2", "space_group": "Pmna", "property": "orbital make-up of the electronic states", "method": {"name": "r²SCAN+rVV10, with Löwdin's projections of the states", "program": "our DFT code", "known_error": "In our tests on 61 crystals, our DFT code and VASP agreed within 0.05 eV on a centre and 1 point on a share nine times in ten, but another choice of orbitals often changes a share by 10 to 60% of itself, and typically moves a centre by 0.1 eV, or by 0.3 for an early metal's d and 0.7 for a metal's p."}, "notes": ["Our DFT code projects the states on free atoms' orbitals, made orthogonal by Löwdin's method, and our own script averages over energy, so counts and shares are approximate.", "A shell's centre is the mean energy of the middle 80% of its filled states, over all its element's atoms, and its marks are the means around their 10% and 90% points. Its count includes its share of the bonds, so a formally empty shell has one too.", "Energies are from the Fermi level, and states are counted down to −12 eV, or −17 for V 3d, Te 5s and Te 5p. A shell may have gaps between its marks, so its centre is a mean and needn't be a level. Weight in a distant band can pull a mark far out, and the centre too.", "Densities of states are of both spins, and are converged to about 5%, except beside narrow peaks and in dips. Those at the Fermi level are averaged over about 0.1 eV, so beside a steep edge they take in its tail.", "The rest of the states lies in shells that aren't named, such as most elements' outer s, or in no orbital, as between the atoms. Most metals' empty p shells aren't projected on, so their neighbours' counts and shares take in part of that weight.", "These states are calculated without spin–orbit coupling, which would split Te 5p.", "The remaining notes are on the crystal's structure and ground state.", "A non-collinear magnetic order, of which none was calculated, may be lower.", "r²SCAN+rVV10 can give a metal moments that are too large, or that the real one lacks, and can choose the wrong order."], "caution": "The crystal's structure or ground state is in some doubt; see the notes after the results.", "values": {"filled_shells": {"Pd 4d": {"electrons_per_atom": 9.3, "centre_eV": -3.69, "lower_mark_eV": -5.3, "upper_mark_eV": -1.4}, "V 3d": {"electrons_per_atom": 3.8, "centre_eV": -1.62, "lower_mark_eV": -4.3, "upper_mark_eV": -0.4}, "Te 5s": {"electrons_per_atom": 1.8, "centre_eV": -11.56, "lower_mark_eV": -12.4, "upper_mark_eV": -6.7}, "Te 5p": {"electrons_per_atom": 4.3, "centre_eV": -3.25, "lower_mark_eV": -5.5, "upper_mark_eV": -0.8}}, "states_at_the_fermi_level_per_eV_per_atom": 0.36, "mean_states_per_eV_per_atom_in_ranges_from_the_fermi_level": {"−1.5 to 0 eV": 0.85, "−0.3 to 0 eV": 0.57, "0 to 0.3 eV": 0.69, "0 to 1.5 eV": 0.59}, "shares_at_the_fermi_level_percent": {"V 3d": 46, "Te 5p": 35, "Pd 4d": 14, "Te 5s": 1, "the rest": 4}, "states_at_the_fermi_level_per_eV_per_atom_of_its_element": {"Pd 4d": 0.2, "V 3d": 0.66, "Te 5s": 0.008, "Te 5p": 0.25}}, "structure": {"cell": {"a": 8.427, "b": 7.178, "c": 6.237}, "sites": [["Pd", "4h", 0, 0.1343, 0.1555], ["V", "4e", 0.2872, 0, 0], ["Te", "4g", 0.25, 0.3303, 0.25], ["Te", "4h", 0, 0.2189, 0.7304]], "relaxed_in": "r²SCAN+rVV10", "starting_structure": "a calculated one, made by putting other elements into a structure from the Materials Project or the Crystallography Open Database and relaxing it with the learned potential PET-OMat"}, "ground_state": {"method": "r²SCAN+rVV10", "program": "our DFT code", "energy_above_hull_meV_per_atom": 142, "magnetic_order": "antiferromagnetic"}, "notes_on_the_results": {"notes": ["Within 1.5 eV of the Fermi level the density of states, per eV and atom and averaged over about 0.1 eV, is highest (1.26) at −0.80 eV. Within 1.5 eV of the Fermi level it is lowest (0.21) at +0.45 eV.", "The remaining notes are on the crystal's structure and ground state.", "Against the structure on which the magnetic orders were first compared, the lowest one's relaxation strains the crystal by up to 1.3% and shifts atoms by up to 0.08 Å."]}, "run_times": {"this_property": ["Our DFT code, r²SCAN+rVV10 single point with density of states (16 atoms, 150 k-points, 792-point k-mesh for the density of states, spin-polarised): 3.6 min on 16 vCPUs (AMD EPYC)."]}}